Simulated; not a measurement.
{"formula": "Dy2Ni2Al", "space_group": "Immm", "property": "plasma frequency and Fermi velocity", "method": {"name": "r²SCAN", "program": "Our DFT code and BoltzTraP2 26.3.1", "known_error": "In our tests on 28 metals, its plasma frequencies missed the measured ones by 13% in the median and were mostly too high, most of all in the magnets Fe and FeSn, at 1.7 and 2.6 times the measured."}, "notes": ["BoltzTraP2 interpolated the bands from 356 irreducible k-points. The sums over the Fermi surface are at 300 K, without spin–orbit coupling. The plasma frequency is Drude's, unscreened. All electrons are taken to have one mean free path λ, which isn't calculated. Correlations that make electrons heavier are left out.", "The remaining notes are on the crystal's structure and ground state.", "Dy is calculated as trivalent, with its 4f electrons held in the core, so their moment and levels are left out. Its PAW file is pslibrary's, regenerated with an added f projector that was set by agreement with VASP."], "caution": "The crystal's structure or ground state is in some doubt; see the notes after the results.", "structure": {"cell": {"a": 4.159, "b": 5.353, "c": 8.261}, "sites": [["Dy", "4i", 0, 0, 0.2978], ["Ni", "4g", 0, 0.2658, 0], ["Al", "2b", 0, 0.5, 0.5]], "relaxed_in": "r²SCAN", "starting_structure": "a calculated one from the Materials Project"}, "values": {"plasma_frequency_eV": 3.89, "rms_fermi_velocity_1e5_m_per_s": 4.39, "resistivity_times_mean_free_path_1e-16_ohm_m2": 15.1, "lowest_plasma_frequency_eV": 2.75, "highest_plasma_frequency_eV": 4.86, "resistivity_times_mean_free_path_along_best_axis_1e-16_ohm_m2": 11.2, "resistivity_times_mean_free_path_along_worst_axis_1e-16_ohm_m2": 25.0}, "ground_state": {"method": "r²SCAN", "program": "our DFT code", "energy_above_hull_meV_per_atom": 0, "magnetic_order_without_4f_moments": "none"}, "notes_on_the_results": {"notes": ["The plasma frequency is 4.86 eV along a, 3.77 along c and 2.75 along b, with a root mean square of 3.89.", "The resistivity times λ is 11.2 × 10⁻¹⁶ Ω m² along a, 14.5 along c and 25.0 along b, with a harmonic mean of 15.1.", "The remaining notes are on the crystal's structure and ground state.", "Learned potentials relaxed some other structures of this formula and put them higher, and DFT didn't calculate them, so one may still be lower."]}, "run_times": {"this_property": ["Our DFT code, r²SCAN single point with band energies, 3 runs (5 atoms, 576 k-points): from 12 s (bands at 152 k-points) to 21 s (bands at 356 k-points) on 4 vCPUs (AMD EPYC), summing to 50 s.", "BoltzTraP2, band interpolation and Boltzmann transport, 2 runs (5 atoms, 4 bands): 4 s (152 irreducible k-points) and 4 s (356 irreducible k-points) on 4 vCPUs (Intel Xeon).", "Together these used 3.9 vCPU-minutes."]}}